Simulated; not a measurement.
{"formula": "Sr2Ag6ZnIn", "space_group": "C2/m", "property": "orbital make-up of the electronic states", "method": {"name": "r²SCAN, with Löwdin's projections of the states", "program": "our DFT code", "known_error": "In our tests on 61 crystals, our DFT code and VASP agreed within 0.05 eV on a centre and 1 point on a share nine times in ten, but another choice of orbitals often changes a share by 10 to 60% of itself, and typically moves a centre by 0.1 eV, or by 0.3 for an early metal's d and 0.7 for a metal's p."}, "notes": ["Our DFT code projects the states on free atoms' orbitals, made orthogonal by Löwdin's method, and our own script averages over energy, so counts and shares are approximate.", "A shell's centre is the mean energy of the middle 80% of its filled states, over all its element's atoms, and its marks are the means around their 10% and 90% points. Its count includes its share of the bonds, so a formally empty shell has one too.", "In our tests against measurement (in arXiv:1505.05245 and arXiv:2007.11150), r²SCAN put the d states of Zn and Cd 1.6 to 3.2 eV too high.", "Energies are from the Fermi level, and states are counted down to −12 eV, or −17 for Zn 3d, In 5s and In 5p. A shell may have gaps between its marks, so its centre is a mean and needn't be a level. Weight in a distant band can pull a mark far out, and the centre too.", "Densities of states are of both spins, and are converged to about 5%, except beside narrow peaks and in dips. Those at the Fermi level are averaged over about 0.1 eV, so beside a steep edge they take in its tail.", "The empty d shell of Sr is projected on for the shares, and not for the counts.", "The d shell of Sr is wide enough to take in part of the neighbours' states, so its weight at the Fermi level can be too high.", "These states are calculated without spin–orbit coupling, which would split In 5p."], "caution": "Some of these results are doubtful; see the notes after them.", "structure": {"cell": {"a": 12.898, "b": 5.675, "c": 9.108, "beta": 132.32}, "sites": [["Sr", "4i", 0.2459, 0, 0.7024], ["Ag", "4i", 0.2469, 0, 0.0899], ["Ag", "8j", 0.0114, 0.248, 0.7705], ["Zn", "2a", 0, 0, 0], ["In", "2d", 0, 0.5, 0.5]], "relaxed_in": "r²SCAN", "starting_structure": "a calculated one from the Alexandria database"}, "values": {"filled_shells": {"Ag 4d": {"electrons_per_atom": 9.9, "centre_eV": -4.99, "lower_mark_eV": -6.0, "upper_mark_eV": -4.1}, "Zn 3d": {"electrons_per_atom": 10.0, "centre_eV": -7.52, "lower_mark_eV": -7.8, "upper_mark_eV": -6.8}, "In 5s": {"electrons_per_atom": 1.5, "centre_eV": -5.6, "lower_mark_eV": -7.6, "upper_mark_eV": -1.3}, "In 5p": {"electrons_per_atom": 3.0, "centre_eV": -2.08, "lower_mark_eV": -5.4, "upper_mark_eV": -0.3}}, "states_at_the_fermi_level_per_eV_per_atom": 0.42, "mean_states_per_eV_per_atom_in_ranges_from_the_fermi_level": {"−1.5 to 0 eV": 0.36, "−0.3 to 0 eV": 0.42, "0 to 0.3 eV": 0.39, "0 to 1.5 eV": 0.46}, "shares_at_the_fermi_level_percent": {"Sr 4d": 29, "In 5p": 21, "Ag 4d": 6, "In 5s": 2, "the rest": 42}, "states_at_the_fermi_level_per_eV_per_atom_of_its_element": {"Sr 4d": 0.62, "Ag 4d": 0.045, "Zn 3d": 0.006, "In 5s": 0.067, "In 5p": 0.87}}, "ground_state": {"method": "r²SCAN", "program": "our DFT code", "energy_above_hull_meV_per_atom": 102, "magnetic_order": "none"}, "notes_on_the_results": {"notes": ["Within 1.5 eV of the Fermi level the density of states, per eV and atom and averaged over about 0.1 eV, is highest (0.53) at +1.35 eV. Within 1.5 eV of the Fermi level it is lowest (0.29) at −1.35 eV.", "The rest of the states lies in shells that aren't named, such as most elements' outer s, or in no orbital, as between the atoms. At the Fermi level it is so large that the named shells are a poor description. Most metals' empty p shells aren't projected on, so their neighbours' counts and shares take in part of that weight."]}, "run_times": {"this_property": ["Our DFT code, r²SCAN single point with density of states, 2 runs (10 atoms, 7×7×7 k-mesh, 14×14×14 k-mesh for the density of states): 2.5 to 3.2 min each on 16 vCPUs (Intel Xeon).", "Of these, the runs added for the analysis of the shells (methods run: r²SCAN) used 40 vCPU-minutes.", "Of these, the runs added for the analysis of the Fermi level (methods run: r²SCAN) used 51 vCPU-minutes.", "A calculation may also rest on runs that weren't added for it."]}}